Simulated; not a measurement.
{"material": "amorphous Tm₁O₁.₀₉N₀.₂₇ on Si", "family": "amorphous insulators on silicon, germanium and other cubic channels", "design": {"channel": "Si", "host": "Tm", "guest": null, "share": 0.3, "nitrogen": 0.2}, "what": "one periodic stack of amorphous Tm₁O₁.₀₉N₀.₂₇ and Si(001), with two interfaces", "formula": "Tm48N16O64Si88", "method": "A stack is periodic, with two abrupt interfaces on Si(001), and has no native oxide, interlayer, hydrogen or fixed charge. The insulator has just enough extra anions to take the electrons of the faces' cut bonds. The insulator was melted and quenched between the faces by the learned potential PET-MAD, with every mass set to 25 u, under restraints that keep the channel whole, its back bonds free of anions, the anions apart and the film unpolarised. Then r²SCAN relaxed it for up to about eight steps at one k-point, with the channel's inner planes held, and lined up the two sides by the potentials at their atoms. The insulator's edges are medians over 6 cells of the glass alone, which PET-MAD quenched and r²SCAN relaxed. They are from PBE0 with 1/ε∞ of exact exchange, in one snapshot of PET-MAD's zero-point and 300 K vibrations. The channel's edges are HSE06's at r²SCAN's lattice, with the valence edge raised as spin–orbit coupling raises r²SCAN's. The code is our DFT code, but for the channel's lattice and spin–orbit shift and the glass's ε∞, which are VASP's.", "check_against_measurements": {"summary": "This method failed its check, against internal photoemission from one group on 12 channels and photoemission from seven groups on silicon. Between channels, a change in the insulator's conduction edge over the channel's valence edge was 0.68 eV off (root mean square), where 0.5 was allowed and predicting no change gives 0.70. A change of insulator was 0.69 eV off for electrons, against 0.64, and 0.87 for holes, against 0.92. Without silica, both were about twice as far off as predicting no change. Against internal photoemission, the conduction edges of insulators other than silica lay 0.5 eV too low on silicon, on average, and 0.5 eV too high on germanium. Barriers for holes were 0.7 eV too high on average, and Al₂O₃'s and HfO₂'s on silicon 0.9 to 2.3 eV too high. Nine of the alloy channels weren't compared, SiGe among them. The channel's gap, which the barrier for electrons subtracts, is unchecked, as are the density, the permittivity and the bonds.", "properties": {}}, "known_limit": "Where our DFT code holds a lanthanide's 4f shell in the core, it uses pslibrary's PAW files with an added f projector. That projector was set by agreement with VASP, so a repeat in VASP isn't wholly independent.", "caveats": ["The potential feels no long-range field, and it sets where the ions near the interface end up, and so the interface's dipole. Melting eight pairs again in r²SCAN moved their mean barriers by up to 0.7 eV, and the standard errors leave that out.", "A stack has a gap if r²SCAN gives it over 0.3 eV at its one k-point. The others are averaged in, and the mean is unsound if they are the majority.", "The learned potential treated Tm as Lu. DFT has Tm with its 4f shell in the core, so the edges leave out any 4f levels.", "By our own rule, a cell is partly crystallised if its cations' strongest Bragg peak is over half a perfect crystal's. Glassy ones have 0.15 to 0.4 of it, and some lie between.", "The hybrid's gaps of these glasses can miss those of real films by about 2 eV either way. Silica's is 9.9 eV against a measured 8.9 (Afanas'ev and Stesmans, 2000)."], "this_stack": {"electron_barrier_ev": 1.287, "hole_barrier_ev": 1.6, "r2scan_gap_at_one_k_point_ev": 1.129}, "mean_of_all_stacks": {"electron_barrier_ev": 1.299, "hole_barrier_ev": 1.587, "percent_with_a_gap": 70.0}, "partly_crystallised": false, "strongest_bragg_peak_of_the_cations": 0.211, "mean_atom_of_the_channel_faces": {"bonds_to_insulator_anions": 2.0, "bonds_to_insulator_cations": 0.0, "bonds_along_the_face": 0.0, "share_with_under_four_bonds": 0.0}, "largest_force_left_ev_angstrom": 0.166, "quench_ps": 14.7, "structure_from_learned_potential": {"lattice_angstrom": [[10.88, 0.0, 0.0], [0.0, 10.88, 0.0], [0.0, 0.0, 30.193]], "sites_fractional": [["Si", 0.973, 0.9706, 0.4488], ["Si", 0.2707, 0.2659, 0.4582], ["Si", 0.0301, 0.5053, 0.4533], ["Si", 0.225, 0.7249, 0.4451], ["Si", 0.5179, 0.0256, 0.4484], ["Si", 0.7314, 0.2201, 0.4476], ["Si", 0.4709, 0.4883, 0.458], ["Si", 0.7684, 0.7687, 0.4499], ["Si", 0.1305, 0.3657, 0.4069], ["Si", 0.3717, 0.1305, 0.4065], ["Si", 0.119, 0.8716, 0.4034], ["Si", 0.3733, 0.6176, 0.4042], ["Si", 0.621, 0.3792, 0.4115], ["Si", 0.8725, 0.116, 0.4027], ["Si", 0.6241, 0.8745, 0.4051], ["Si", 0.8777, 0.6167, 0.4093], ["Si", 0.9995, 0.2482, 0.361], ["Si", 0.249, 0.0006, 0.3612], ["Si", 0.9945, 0.7438, 0.3603], ["Si", 0.2476, 0.4944, 0.3599], ["Si", 0.501, 0.2543, 0.362], ["Si", 0.7464, 0.9965, 0.3584], ["Si", 0.4976, 0.7484, 0.3608], ["Si", 0.7478, 0.4985, 0.3633], ["Si", 0.125, 0.125, 0.3153], ["Si", 0.375, 0.375, 0.3153], ["Si", 0.125, 0.625, 0.3153], ["Si", 0.375, 0.875, 0.3153], ["Si", 0.625, 0.125, 0.3153], ["Si", 0.875, 0.375, 0.3153], ["Si", 0.625, 0.625, 0.3153], ["Si", 0.875, 0.875, 0.3153], ["Si", 0.0, 0.0, 0.2703], ["Si", 0.25, 0.25, 0.2703], ["Si", 0.0, 0.5, 0.2703], ["Si", 0.25, 0.75, 0.2703], ["Si", 0.5, 0.0, 0.2703], ["Si", 0.75, 0.25, 0.2703], ["Si", 0.5, 0.5, 0.2703], ["Si", 0.75, 0.75, 0.2703], ["Si", 0.125, 0.375, 0.2252], ["Si", 0.375, 0.125, 0.2252], ["Si", 0.125, 0.875, 0.2252], ["Si", 0.375, 0.625, 0.2252], ["Si", 0.625, 0.375, 0.2252], ["Si", 0.875, 0.125, 0.2252], ["Si", 0.625, 0.875, 0.2252], ["Si", 0.875, 0.625, 0.2252], ["Si", 0.0, 0.25, 0.1802], ["Si", 0.25, 0.0, 0.1802], ["Si", 0.0, 0.75, 0.1802], ["Si", 0.25, 0.5, 0.1802], ["Si", 0.5, 0.25, 0.1802], ["Si", 0.75, 0.0, 0.1802], ["Si", 0.5, 0.75, 0.1802], ["Si", 0.75, 0.5, 0.1802], ["Si", 0.125, 0.125, 0.1351], ["Si", 0.375, 0.375, 0.1351], ["Si", 0.125, 0.625, 0.1351], ["Si", 0.375, 0.875, 0.1351], ["Si", 0.625, 0.125, 0.1351], ["Si", 0.875, 0.375, 0.1351], ["Si", 0.625, 0.625, 0.1351], ["Si", 0.875, 0.875, 0.1351], ["Si", 0.9908, 0.0097, 0.0875], ["Si", 0.2475, 0.2514, 0.0882], ["Si", 0.9988, 0.5058, 0.0904], ["Si", 0.2438, 0.7547, 0.092], ["Si", 0.4992, 0.0038, 0.0873], ["Si", 0.7517, 0.2495, 0.0851], ["Si", 0.5069, 0.4995, 0.0915], ["Si", 0.7487, 0.7509, 0.0885], ["Si", 0.1257, 0.3875, 0.0455], ["Si", 0.3725, 0.1307, 0.0394], ["Si", 0.1151, 0.8761, 0.0465], ["Si", 0.3859, 0.6377, 0.0531], ["Si", 0.6327, 0.3909, 0.041], ["Si", 0.8727, 0.1276, 0.0339], ["Si", 0.632, 0.8819, 0.0425], ["Si", 0.8816, 0.6329, 0.0427], ["Si", 0.9976, 0.2827, 0.9942], ["Si", 0.253, 0.9738, 0.0003], ["Si", 0.9781, 0.7783, 0.9955], ["Si", 0.2783, 0.509, 0.0087], ["Si", 0.4803, 0.2919, 0.9997], ["Si", 0.7538, 0.9756, 0.9858], ["Si", 0.4853, 0.7681, 0.0038], ["Si", 0.7908, 0.495, 0.9935], ["O", 0.2498, 0.737, 0.8632], ["O", 0.9597, 0.9637, 0.5819], ["O", 0.5893, 0.723, 0.7079], ["O", 0.2896, 0.7877, 0.4884], ["Tm", 0.8192, 0.2283, 0.7201], ["O", 0.9469, 0.0914, 0.6943], ["N", 0.2256, 0.1994, 0.5059], ["O", 0.7955, 0.818, 0.7613], ["Tm", 0.0213, 0.4577, 0.7152], ["O", 0.4586, 0.9726, 0.4948], ["N", 0.0818, 0.2632, 0.9489], ["O", 0.8203, 0.8764, 0.6666], ["O", 0.5136, 0.7042, 0.9557], ["Tm", 0.1547, 0.1756, 0.6864], ["Tm", 0.946, 0.5928, 0.8936], ["Tm", 0.3654, 0.3119, 0.7529], ["Tm", 0.5, 0.7135, 0.6422], ["Tm", 0.0639, 0.3625, 0.6089], ["Tm", 0.3163, 0.5336, 0.5477], ["Tm", 0.9806, 0.8937, 0.9101], ["Tm", 0.9972, 0.24, 0.5102], ["O", 0.1466, 0.2892, 0.7472], ["Tm", 0.7229, 0.1501, 0.8883], ["O", 0.6833, 0.0189, 0.5575], ["Tm", 0.5914, 0.5047, 0.914], ["O", 0.3785, 0.5789, 0.6128], ["O", 0.8006, 0.2412, 0.4945], ["N", 0.0926, 0.6073, 0.7677], ["Tm", 0.8167, 0.8901, 0.5425], ["N", 0.36, 0.2232, 0.6814], ["Tm", 0.8765, 0.6316, 0.7775], ["Tm", 0.9876, 0.6071, 0.5454], ["O", 0.9444, 0.3217, 0.6673], ["Tm", 0.6769, 0.2182, 0.5556], ["O", 0.1635, 0.4765, 0.6632], ["Tm", 0.5541, 0.1708, 0.6632], ["O", 0.0552, 0.7342, 0.9489], ["O", 0.8814, 0.3792, 0.9839], ["O", 0.7607, 0.1608, 0.8132], ["Tm", 0.6016, 0.831, 0.8998], ["O", 0.9043, 0.0507, 0.8825], ["O", 0.6892, 0.5601, 0.7796], ["Tm", 0.4905, 0.7679, 0.5016], ["O", 0.5104, 0.9182, 0.7591], ["O", 0.361, 0.3853, 0.4704], ["Tm", 0.6148, 0.5261, 0.7148], ["O", 0.6606, 0.1025, 0.722], ["N", 0.3527, 0.1152, 0.7914], ["N", 0.9358, 0.7719, 0.855], ["O", 0.5377, 0.2538, 0.9524], ["O", 0.6749, 0.3488, 0.6898], ["O", 0.0943, 0.2349, 0.8407], ["O", 0.6802, 0.4105, 0.5691], ["Tm", 0.3516, 0.4132, 0.6535], ["Tm", 0.0885, 0.4179, 0.8158], ["N", 0.1205, 0.1614, 0.6164], ["Tm", 0.5765, 0.0929, 0.7915], ["O", 0.3022, 0.4222, 0.8115], ["O", 0.323, 0.7562, 0.6796], ["O", 0.5635, 0.6464, 0.8667], ["Tm", 0.987, 0.9048, 0.7086], ["Tm", 0.3534, 0.936, 0.7137], ["O", 0.1937, 0.9723, 0.9487], ["N", 0.5317, 0.7706, 0.5714], ["N", 0.6454, 0.9088, 0.8357], ["O", 0.043, 0.0406, 0.4894], ["Tm", 0.1262, 0.1324, 0.8988], ["Tm", 0.2717, 0.7697, 0.9316], ["O", 0.4102, 0.4472, 0.8947], ["O", 0.1652, 0.6456, 0.5675], ["Tm", 0.1476, 0.1071, 0.7936], ["O", 0.9177, 0.2622, 0.5736], ["Tm", 0.6666, 0.9037, 0.7075], ["N", 0.8714, 0.8743, 0.9711], ["Tm", 0.2971, 0.6426, 0.7413], ["Tm", 0.6026, 0.7494, 0.7919], ["O", 0.7289, 0.1989, 0.6257], ["Tm", 0.245, 0.99, 0.5015], ["Tm", 0.7761, 0.4031, 0.63], ["O", 0.8719, 0.5866, 0.7046], ["O", 0.4192, 0.6867, 0.7919], ["Tm", 0.8394, 0.9442, 0.819], ["O", 0.0487, 0.7815, 0.6502], ["O", 0.4942, 0.1778, 0.589], ["O", 0.2481, 0.5781, 0.9615], ["O", 0.6892, 0.7267, 0.494], ["N", 0.6582, 0.0064, 0.9415], ["N", 0.4148, 0.4923, 0.714], ["O", 0.6702, 0.5889, 0.6351], ["Tm", 0.4547, 0.0799, 0.9298], ["O", 0.7737, 0.5555, 0.9432], ["O", 0.9445, 0.524, 0.6078], ["Tm", 0.4309, 0.2865, 0.8518], ["O", 0.367, 0.3928, 0.9884], ["O", 0.012, 0.955, 0.7776], ["O", 0.8936, 0.3695, 0.7615], ["O", 0.1711, 0.9742, 0.8496], ["O", 0.8293, 0.7077, 0.5685], ["O", 0.5338, 0.126, 0.8671], ["Tm", 0.1364, 0.9553, 0.6127], ["Tm", 0.6535, 0.6016, 0.5575], ["N", 0.2903, 0.9825, 0.5697], ["O", 0.3088, 0.2078, 0.9026], ["Tm", 0.3631, 0.9242, 0.826], ["O", 0.1253, 0.6247, 0.466], ["O", 0.5156, 0.9566, 0.6562], ["N", 0.8726, 0.8696, 0.4716], ["O", 0.6656, 0.3534, 0.8772], ["O", 0.2552, 0.3809, 0.5844], ["O", 0.3681, 0.8691, 0.9896], ["Tm", 0.1109, 0.794, 0.8134], ["Tm", 0.4997, 0.969, 0.5815], ["O", 0.1734, 0.9836, 0.6868], ["Tm", 0.1916, 0.6583, 0.6367], ["Tm", 0.7362, 0.3772, 0.8117], ["Tm", 0.3655, 0.5853, 0.8467], ["O", 0.5456, 0.3039, 0.7893], ["O", 0.1193, 0.5009, 0.8803], ["Tm", 0.9065, 0.1155, 0.6221], ["Tm", 0.2277, 0.3932, 0.9258], ["Tm", 0.8567, 0.694, 0.6438], ["O", 0.4178, 0.8993, 0.898], ["Tm", 0.2945, 0.1887, 0.5764], ["N", 0.4882, 0.5631, 0.507], ["N", 0.0004, 0.4445, 0.5037], ["O", 0.2554, 0.853, 0.7678], ["O", 0.6169, 0.1302, 0.4647], ["O", 0.8932, 0.4994, 0.836]]}, "structure_after_r2scan": {"lattice_angstrom": [[10.88, 0.0, 0.0], [0.0, 10.88, 0.0], [0.0, 0.0, 30.193]], "sites_fractional": [["Si", 0.9768, 0.9702, 0.4488], ["Si", 0.2743, 0.2656, 0.4582], ["Si", 0.0342, 0.5048, 0.4538], ["Si", 0.2293, 0.7233, 0.4454], ["Si", 0.5216, 0.0266, 0.449], ["Si", 0.7344, 0.2201, 0.4469], ["Si", 0.4735, 0.4868, 0.4576], ["Si", 0.7742, 0.7665, 0.4497], ["Si", 0.1329, 0.3654, 0.4072], ["Si", 0.376, 0.1313, 0.4065], ["Si", 0.123, 0.8712, 0.4037], ["Si", 0.3754, 0.6154, 0.404], ["Si", 0.6232, 0.3786, 0.4112], ["Si", 0.8748, 0.1149, 0.4026], ["Si", 0.627, 0.8735, 0.4058], ["Si", 0.881, 0.615, 0.4094], ["Si", 0.0003, 0.2489, 0.3609], ["Si", 0.2509, 0.0014, 0.3612], ["Si", 0.996, 0.7441, 0.3605], ["Si", 0.248, 0.4944, 0.3594], ["Si", 0.5032, 0.2547, 0.3614], ["Si", 0.747, 0.9964, 0.3584], ["Si", 0.4984, 0.7491, 0.3609], ["Si", 0.7492, 0.499, 0.3628], ["Si", 0.125, 0.125, 0.3153], ["Si", 0.375, 0.375, 0.3153], ["Si", 0.125, 0.625, 0.3153], ["Si", 0.375, 0.875, 0.3153], ["Si", 0.625, 0.125, 0.3153], ["Si", 0.875, 0.375, 0.3153], ["Si", 0.625, 0.625, 0.3153], ["Si", 0.875, 0.875, 0.3153], ["Si", 0.0, 0.0, 0.2703], ["Si", 0.25, 0.25, 0.2703], ["Si", 0.0, 0.5, 0.2703], ["Si", 0.25, 0.75, 0.2703], ["Si", 0.5, 0.0, 0.2703], ["Si", 0.75, 0.25, 0.2703], ["Si", 0.5, 0.5, 0.2703], ["Si", 0.75, 0.75, 0.2703], ["Si", 0.125, 0.375, 0.2252], ["Si", 0.375, 0.125, 0.2252], ["Si", 0.125, 0.875, 0.2252], ["Si", 0.375, 0.625, 0.2252], ["Si", 0.625, 0.375, 0.2252], ["Si", 0.875, 0.125, 0.2252], ["Si", 0.625, 0.875, 0.2252], ["Si", 0.875, 0.625, 0.2252], ["Si", 0.0, 0.25, 0.1802], ["Si", 0.25, 0.0, 0.1802], ["Si", 0.0, 0.75, 0.1802], ["Si", 0.25, 0.5, 0.1802], ["Si", 0.5, 0.25, 0.1802], ["Si", 0.75, 0.0, 0.1802], ["Si", 0.5, 0.75, 0.1802], ["Si", 0.75, 0.5, 0.1802], ["Si", 0.125, 0.125, 0.1351], ["Si", 0.375, 0.375, 0.1351], ["Si", 0.125, 0.625, 0.1351], ["Si", 0.375, 0.875, 0.1351], ["Si", 0.625, 0.125, 0.1351], ["Si", 0.875, 0.375, 0.1351], ["Si", 0.625, 0.625, 0.1351], ["Si", 0.875, 0.875, 0.1351], ["Si", 0.9914, 0.007, 0.0878], ["Si", 0.2477, 0.2521, 0.0884], ["Si", 0.0012, 0.5021, 0.091], ["Si", 0.2432, 0.7546, 0.0928], ["Si", 0.4974, 0.0037, 0.0877], ["Si", 0.7541, 0.2463, 0.0864], ["Si", 0.5074, 0.4984, 0.0924], ["Si", 0.7467, 0.7512, 0.0901], ["Si", 0.1269, 0.3856, 0.0446], ["Si", 0.3672, 0.1269, 0.0394], ["Si", 0.1088, 0.8666, 0.0469], ["Si", 0.3834, 0.6354, 0.0548], ["Si", 0.6327, 0.3848, 0.0436], ["Si", 0.8748, 0.126, 0.0344], ["Si", 0.6328, 0.8829, 0.0439], ["Si", 0.8737, 0.6245, 0.0467], ["Si", 0.9985, 0.2797, 0.9937], ["Si", 0.2435, 0.9678, 0.0008], ["Si", 0.9701, 0.76, 0.9984], ["Si", 0.2821, 0.5064, 0.0085], ["Si", 0.4829, 0.2855, 0.0021], ["Si", 0.7595, 0.9705, 0.9877], ["Si", 0.4805, 0.7717, 0.0078], ["Si", 0.7859, 0.488, 0.9965], ["O", 0.2671, 0.7291, 0.8643], ["O", 0.9702, 0.9556, 0.5825], ["O", 0.5991, 0.7199, 0.7086], ["O", 0.2965, 0.7838, 0.4887], ["Tm", 0.8259, 0.2221, 0.7169], ["O", 0.9565, 0.0854, 0.6939], ["N", 0.2294, 0.1964, 0.5052], ["O", 0.8056, 0.8121, 0.7623], ["Tm", 0.027, 0.4508, 0.7147], ["O", 0.461, 0.9727, 0.4951], ["N", 0.0781, 0.2531, 0.9476], ["O", 0.8312, 0.8711, 0.6674], ["O", 0.4952, 0.7108, 0.9588], ["Tm", 0.1679, 0.1767, 0.6865], ["Tm", 0.9594, 0.5708, 0.8953], ["Tm", 0.3895, 0.3153, 0.7502], ["Tm", 0.5074, 0.7107, 0.6425], ["Tm", 0.0746, 0.3603, 0.6073], ["Tm", 0.3189, 0.5366, 0.5454], ["Tm", 0.9887, 0.8713, 0.9139], ["Tm", 0.0025, 0.2385, 0.5092], ["O", 0.1526, 0.2853, 0.7483], ["Tm", 0.7409, 0.1352, 0.8875], ["O", 0.693, 0.0157, 0.5578], ["Tm", 0.5971, 0.4503, 0.9163], ["O", 0.3855, 0.5797, 0.6108], ["O", 0.806, 0.2432, 0.4933], ["N", 0.1014, 0.5951, 0.7683], ["Tm", 0.8243, 0.8862, 0.5425], ["N", 0.3724, 0.2237, 0.6803], ["Tm", 0.8893, 0.6237, 0.781], ["Tm", 0.9944, 0.6082, 0.5449], ["O", 0.9526, 0.3161, 0.6658], ["Tm", 0.6843, 0.2142, 0.5542], ["O", 0.1757, 0.4659, 0.6641], ["Tm", 0.5644, 0.1653, 0.6616], ["O", 0.0369, 0.7031, 0.9526], ["O", 0.8875, 0.3831, 0.9837], ["O", 0.7741, 0.1411, 0.8142], ["Tm", 0.6155, 0.8056, 0.9039], ["O", 0.9271, 0.0357, 0.8835], ["O", 0.7014, 0.5518, 0.7812], ["Tm", 0.5004, 0.7671, 0.4996], ["O", 0.5248, 0.9103, 0.7607], ["O", 0.3619, 0.3869, 0.4719], ["Tm", 0.64, 0.5255, 0.7132], ["O", 0.6667, 0.0978, 0.7216], ["N", 0.3648, 0.1012, 0.789], ["N", 0.9474, 0.7534, 0.8557], ["O", 0.5469, 0.2573, 0.9546], ["O", 0.6812, 0.3431, 0.6873], ["O", 0.1616, 0.2309, 0.843], ["O", 0.684, 0.4069, 0.5687], ["Tm", 0.3676, 0.412, 0.6511], ["Tm", 0.1081, 0.4108, 0.8139], ["N", 0.1294, 0.1582, 0.6162], ["Tm", 0.5859, 0.0866, 0.7926], ["O", 0.3139, 0.4259, 0.8052], ["O", 0.3314, 0.7497, 0.6806], ["O", 0.5659, 0.6171, 0.8754], ["Tm", 0.9972, 0.8998, 0.7095], ["Tm", 0.3646, 0.93, 0.7156], ["O", 0.1843, 0.9505, 0.949], ["N", 0.5396, 0.7677, 0.5705], ["N", 0.6564, 0.8899, 0.8397], ["O", 0.0438, 0.0376, 0.4907], ["Tm", 0.1316, 0.1135, 0.9], ["Tm", 0.2999, 0.7633, 0.9325], ["O", 0.4118, 0.4098, 0.8912], ["O", 0.1698, 0.6481, 0.5685], ["Tm", 0.1655, 0.0926, 0.7927], ["O", 0.9234, 0.2619, 0.5728], ["Tm", 0.6764, 0.9003, 0.7071], ["N", 0.8711, 0.8635, 0.9744], ["Tm", 0.3118, 0.6342, 0.7443], ["Tm", 0.6164, 0.7422, 0.7908], ["O", 0.7386, 0.195, 0.6248], ["Tm", 0.247, 0.9861, 0.5015], ["Tm", 0.7869, 0.3988, 0.6278], ["O", 0.8732, 0.5776, 0.705], ["O", 0.432, 0.6847, 0.7966], ["Tm", 0.8505, 0.932, 0.8203], ["O", 0.0584, 0.7749, 0.6534], ["O", 0.5034, 0.1744, 0.5885], ["O", 0.2562, 0.5687, 0.9599], ["O", 0.6997, 0.723, 0.4946], ["N", 0.6705, 0.9993, 0.9422], ["N", 0.4342, 0.4913, 0.712], ["O", 0.6795, 0.5851, 0.6354], ["Tm", 0.4748, 0.0717, 0.9303], ["O", 0.7543, 0.5487, 0.9481], ["O", 0.9559, 0.5235, 0.6083], ["Tm", 0.389, 0.2477, 0.8475], ["O", 0.3718, 0.3884, 0.9901], ["O", 0.0246, 0.9405, 0.7792], ["O", 0.8966, 0.3571, 0.7606], ["O", 0.1892, 0.9635, 0.8487], ["O", 0.8356, 0.7052, 0.5698], ["O", 0.5413, 0.1272, 0.8674], ["Tm", 0.1473, 0.9496, 0.6142], ["Tm", 0.6592, 0.5992, 0.5565], ["N", 0.2968, 0.9804, 0.5696], ["O", 0.3156, 0.1822, 0.9106], ["Tm", 0.3804, 0.8968, 0.8273], ["O", 0.1287, 0.6249, 0.4672], ["O", 0.5246, 0.9485, 0.6564], ["N", 0.8782, 0.867, 0.4708], ["O", 0.7151, 0.3341, 0.8812], ["O", 0.264, 0.3809, 0.5827], ["O", 0.3661, 0.874, 0.9932], ["Tm", 0.1229, 0.7836, 0.8154], ["Tm", 0.507, 0.9644, 0.5805], ["O", 0.1842, 0.9837, 0.69], ["Tm", 0.1997, 0.6502, 0.638], ["Tm", 0.7479, 0.3655, 0.8124], ["Tm", 0.3814, 0.5687, 0.8499], ["O", 0.5566, 0.293, 0.791], ["O", 0.1351, 0.4884, 0.8799], ["Tm", 0.9174, 0.1116, 0.6212], ["Tm", 0.2348, 0.3776, 0.9274], ["Tm", 0.8659, 0.6896, 0.6439], ["O", 0.4333, 0.8898, 0.8998], ["Tm", 0.3045, 0.1872, 0.5754], ["N", 0.4957, 0.5625, 0.5058], ["N", 0.009, 0.4432, 0.5044], ["O", 0.2676, 0.837, 0.768], ["O", 0.6199, 0.132, 0.4661], ["O", 0.9104, 0.4855, 0.8353]]}, "definitions": "The barrier for holes is the channel's valence edge less the insulator's, and that for electrons is the insulator's conduction edge less the channel's. By our own rule, the glass's valence edge passes over one filled level for every 20 anions, which in oxides usually puts it 0.2 to 0.7 eV under the highest, and with nitrogen can put it further. Its conduction edge passes over up to as many empty levels that are spread over fewer than ten atoms.", "run_times": ["r²SCAN and HSE06 on the channel's crystal in our DFT code (8 atoms): 26 s on 16 vCPUs (Intel Xeon).", "melt, quench and vibrations of the glass with PET-MAD, 6 runs (97 atoms): 1,436 to 1,879 s each on 4 vCPUs (AMD EPYC, Intel Xeon).", "r²SCAN relaxation of the glass in our DFT code, 6 runs (97 atoms): 157 to 690 s each on 16 vCPUs (AMD EPYC, Intel Xeon).", "levels of the glass in our DFT code, once with HSE06 and twice with dielectric-dependent PBE0, 6 runs (97 atoms): 220 to 539 s each on 16 vCPUs (AMD EPYC, Intel Xeon).", "melt and quench of the insulator on the channel with PET-MAD, 10 runs (216 atoms): 531 to 3,846 s each on 16 vCPUs (AMD EPYC, Intel Xeon).", "r²SCAN relaxation of the stack in our DFT code, 10 runs (216 atoms): 130 to 386 s each on 16 vCPUs (AMD EPYC, Intel Xeon)."]}